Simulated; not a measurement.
{"formula": "YAgCr2O8", "space_group": "I-4m2", "property": "refractive index and optical absorption", "method": {"name": "r²SCAN by independent particles, moved to HSE06's gap, without excitons, local fields, phonons or spin–orbit coupling", "program": "dft", "known_error": "In our tests on 54 crystals with direct gaps over 1.2 eV, it missed the refractive index measured below the gap by 3% on average, while Abbe numbers were about a quarter too high, and absorption near the edge was often only half the measured."}, "notes": ["The chromate ion also absorbs light below this gap, by an excitation within the ion, so the gap is no edge of absorption. The onsets and the Abbe number are then too high, and the index too low.", "The onsets share the error of HSE06's gap. We have no test on chromates, and in our tests on 35 oxides of other early transition metals with wide gaps, HSE06 lay 1.0 eV above the measured edge of absorption on average.", "The remaining notes are on the crystal's structure and ground state.", "The gap in r²SCAN is typically 20 to 30% too narrow, by our tests."], "values": {"refractive_index_at_long_wavelengths": 2.29, "electronic_permittivity": 5.24, "refractive_index_at_589_nm": 2.46, "refractive_index_at_589_nm_by_polarisation": {"across c": 2.42, "along c": 2.54}, "birefringence_at_long_wavelengths": 0.101, "birefringence_at_589_nm": 0.115, "abbe_number": null, "onset_of_direct_absorption_at_1_per_μm_eV": 2.77, "onset_above_band_gap_eV": 0.42, "onset_of_direct_absorption_at_10_per_μm_eV": 3.11, "direct_absorption_at_589_nm_per_μm": 0, "efficiency_of_an_ideal_solar_cell_0.5_μm_thick_by_direct_absorption_percent": 7.2}, "structure": {"cell": {"a": 7.142, "c": 6.282}, "sites": [["Ag", "2a", 0, 0, 0], ["Y", "2c", 0, 0.5, 0.25], ["Cr", "2b", 0, 0, 0.5], ["Cr", "2d", 0, 0.5, 0.75], ["O", "8i", 0.1884, 0, 0.6497], ["O", "8i", 0.322, 0, 0.0827]], "relaxed_in": "r²SCAN", "starting_structure": "a calculated one from the Alexandria database"}, "ground_state": {"method": "r²SCAN", "program": "dft", "energy_above_hull_meV_per_atom": 1, "magnetic_order": "none"}, "notes_on_the_results": {"notes": ["Every transition is moved up by 1.06 eV, which makes the least direct gap 2.36 eV, as in HSE06. That is also its band gap.", "The transition across r²SCAN's least direct gap, at Γ, is forbidden or nearly so: its Kane energy 2|p|²/m is under 0.01 eV. The first transition at that point whose mean Kane energy is 1 eV or more lies 2.91 eV higher.", "Direct absorption that is under 1 per μm, but can still matter in a thick piece, begins at the least direct gap of 2.36 eV.", "Some polarisation reaches 1 per μm at 2.74 eV, and at 2.84 eV all of them do, a spread of 0.10 eV. By axis, it is first reached at 2.74 eV across c and 2.84 eV along c.", "Up to 9 eV, the mean ε₂, smoothed by 0.1 eV, has peaks of 5.3 at 3.4 eV, 7.2 at 4.7 eV, 7.1 at 5.2 eV and 5.5 at 8.3 eV.", "The mean index rises by 0.1966 from 656 to 486 nm, for an Abbe number of 7.4, which doesn't count, since the crystal absorbs at or near those wavelengths.", "Sunlight (AM1.5G) offers 8.1 mA/cm² above the band gap of 2.36 eV, of which a film 500 nm thick on a mirror, with no reflection at its front, absorbs 3.8. With only the radiative loss of a perfect absorber with that gap, a film's efficiency would be 7.2%."]}, "run_times": {"this_property": ["HSE06 single point with band energies (12 atoms, 5×5×5 k-mesh, bands at 4 k-points): 29 s on 16 vCPUs (AMD EPYC).", "r²SCAN single point with independent-particle optics (12 atoms, 5×5×5 k-mesh, 104 bands, k·p interpolation between the k-points): 47 s on 4 vCPUs (AMD EPYC).", "r²SCAN single point with independent-particle optics (12 atoms, 5×5×5 k-mesh, 1 k-point for the optics, 31 empty bands): 17 s on 4 vCPUs (AMD EPYC).", "Together these used 12 vCPU-minutes."]}}